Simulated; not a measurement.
{"formula": "Hf5Ru6Al", "space_group": "Immm", "property": "Bader charges", "method": {"name": "r²SCAN, with Bader's analysis of the density", "program": "our DFT code", "known_error": "In our tests on over 100 crystals, our DFT code's and VASP's mean charges of an element differed by 0.01 e in the median, and by about 0.3 e at most, in perchlorates, where our DFT code's match a calculation with all the electrons."}, "notes": ["A Bader charge is not an oxidation state: in a salt it's usually smaller, and in an alloy it also counts how the atoms share the space.", "Our own script averages the atoms' charges, and gives any maximum of the density on a bond between two like atoms of a non-metal or metalloid to those atoms.", "Electrons between the atoms, as in an electride, count as an atom's unless the density has a maximum there.", "The values leave out spin–orbit coupling."], "values": {"mean_charges_e": {"Hf": 1.59, "Ru": -1.58, "Al": 1.51}, "mean_basin_volumes_Å3": {"Hf": 12.5, "Ru": 20.8, "Al": 8.1}}, "structure": {"cell": {"a": 4.513, "b": 6.397, "c": 13.54}, "sites": [["Hf", "2a", 0, 0, 0], ["Hf", "4i", 0, 0, 0.3402], ["Hf", "4j", 0.5, 0, 0.1681], ["Ru", "4h", 0, 0.2505, 0.5], ["Ru", "8l", 0, 0.2506, 0.1663], ["Al", "2d", 0.5, 0, 0.5]], "relaxed_in": "r²SCAN", "starting_structure": "a calculated one from the Alexandria database"}, "ground_state": {"method": "r²SCAN", "program": "our DFT code", "energy_above_hull_meV_per_atom": 0, "magnetic_order": "none"}, "run_times": {"this_property": ["Our DFT code, r²SCAN single point with Bader charges (12 atoms, 480 k-points): 18 s on 16 vCPUs (AMD EPYC)."]}}